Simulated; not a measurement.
{"formula": "YMoFe11", "space_group": "Imm2", "property": "magnetocrystalline anisotropy and orbital moments", "method": {"name": "r²SCAN with spin–orbit coupling, in the projected form, by second variation, summed by tetrahedra, without the spins' canting", "program": "dft", "known_error": "On 20 ferromagnetic metals in our tests, given their measured structures and orders, it had the measured easy direction for 16 and the anisotropy constant within a factor of two for 10, but another order can reverse its sign. r²SCAN has no unique form for spins that can tilt. On 60 random magnets with small cells, in the DFT code but with smearing, older PAW data and coarser k-meshes, the spin–orbit part in its multicollinear form, which we trust less, differed from the projected form's by a median of 21%, and had the other sign for 6."}, "notes": ["The anisotropy field is 2K/M, the magnetic hardness is √(K/μ₀M²), and the bound on the energy product is for a coercivity as large as that field.", "The anisotropy is for 0 K, and includes the dipolar energy. We haven't tested the orbital moments against measurements.", "An element's sites are numbered as they come in the structure.", "The remaining notes are on the crystal's structure and ground state.", "r²SCAN puts the magnetic metals Cr, Fe and Co too low in energy beside many of their compounds, so one that has been made can seem unstable, most of all where that element is among its competing phases.", "r²SCAN can give a metal moments that are too large, or that the real one lacks, and can choose the wrong order."], "values": {"anisotropy_constant_MJ_per_m3": 0.94, "anisotropy_energy_meV_per_magnetic_atom": 0.093, "easy_axis": "c", "hard_axis": "a", "direction_is_clear_of_the_k_point_error": true, "anisotropy_field_T": 1.4, "magnetic_hardness_parameter": 0.62, "bound_on_the_energy_product_kJ_per_m3": 605, "spin_magnetisation_T": 1.74, "orbital_moments_μB": {"spins along c": {"Y": -0.003, "Mo": 0.011, "Fe1": 0.044, "Fe2": 0.043, "Fe3": 0.049, "Fe4": 0.047, "Fe5": 0.051, "Fe6": 0.041}, "spins along b": {"Y": -0.005, "Mo": 0.011, "Fe1": 0.045, "Fe2": 0.042, "Fe3": 0.048, "Fe4": 0.048, "Fe5": 0.042, "Fe6": 0.04}}}, "measured": ["Measured on YFe11Mo (tetragonal, I4/mmm): saturation magnetisation 1.12 T."], "structure": {"cell": {"a": 4.806, "b": 8.468, "c": 8.549}, "sites": [["Y", "2a", 0, 0, 0], ["Mo", "2a", 0, 0, 0.3712], ["Fe", "2a", 0, 0, 0.6486], ["Fe", "2b", 0, 0.5, 0.2748], ["Fe", "2b", 0, 0.5, 0.7366], ["Fe", "4d", 0, 0.2889, 0.5094], ["Fe", "4d", 0, 0.3559, 0.0093], ["Fe", "8e", 0.2485, 0.2485, 0.7562]], "relaxed_in": "r²SCAN", "starting_structure": "a calculated one from the Materials Project"}, "ground_state": {"method": "r²SCAN", "program": "dft", "energy_above_hull_meV_per_atom": 55, "magnetic_order": "ferrimagnetic"}, "notes_on_the_results": {"notes": ["Spin–orbit coupling is added to the collinear state by second variation. In r²SCAN the spin moments within atomic spheres are Y −0.34, Mo −0.89, Fe1 2.65, Fe2 2.79, Fe3 2.61, Fe4 2.84, Fe5 2.96, Fe6 2.50 μB. The magnetic atoms are taken to be those of Fe1, Fe2, Fe3, Fe4, Fe5 and Fe6.", "The easiest direction is c. Spins along b cost 0.093 meV per magnetic atom more, and along a, the hardest, 0.108. The barrier between the first two is K = 0.94 MJ/m³, to within about 0.04 from the k-points and how they are summed.", "In meV per magnetic atom, the energy along b less that along c is made of +0.075 from spin–orbit coupling in second variation with smearing, +0.005 from removing the smearing and +0.013 from the dipolar fields between the atoms (without a sample's shape). Half the change in each element's spin–orbit energy is Y +0.016, Mo +0.024, Fe +0.034. That splits what two elements cause together equally between them, and would add up to the first part if second order were exact.", "Orbital moments are means over a site's atoms, projected on orthogonalised (Löwdin) atomic orbitals, in second variation, and positive where parallel to the atom's spin.", "The dipolar part is summed over the spin density of the run without spin–orbit coupling. It leaves out each atom's field on itself, taking an atom to be all the points that lie nearest to it.", "In its projected form, r²SCAN sees the spin density only along the direction that is being tested, so a tilt of the spins away from that direction has no exchange field. Symmetry lets the spins cant when they lie along some of these directions. The projected form leaves out the energy of that canting, which can exceed the whole anisotropy, and reverse its sign.", "The finest k-mesh has 2,592 points. The directions' energies are summed on it by tetrahedra, which have no smearing but converge more slowly with the k-mesh. The density, the spin and orbital moments and the elements' shares have a Gaussian smearing of 0.1 eV. The PAW data and the cutoff, of 561 eV, are the defaults of the DFT code."]}, "run_times": {"this_property": ["r²SCAN single point (13 atoms, 324 k-points, spin-polarised): 54 s on 8 vCPUs (Intel Xeon).", "NumPy and SciPy, dipolar sum over the spin density: 5 s on 8 vCPUs (Intel Xeon).", "r²SCAN single point with force-theorem magnetic anisotropy, continued from the converged state (13 atoms, 324 k-points, 2,592-point k-mesh for the non-self-consistent bands, spin-polarised): 9.7 min on 8 vCPUs (Intel Xeon).", "Together these used 86 vCPU-minutes."]}}